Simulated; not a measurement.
{"formula": "Zr6PdC4", "space_group": "Cmcm", "property": "Bader charges", "method": {"name": "r²SCAN, with Bader's analysis of the density", "program": "our DFT code", "known_error": "In our tests on over 100 crystals, our DFT code's and VASP's mean charges of an element differed by 0.01 e in the median, and by about 0.3 e at most, in perchlorates, where our DFT code's match a calculation with all the electrons."}, "notes": ["Sites are numbered by element in the order of the structure's list, and are given only where an element's atoms differ by 0.05 e or more.", "A Bader charge is not an oxidation state: in a salt it's usually smaller, and in an alloy it also counts how the atoms share the space.", "Our own script averages the atoms' charges, and gives any maximum of the density on a bond between two like atoms of a non-metal or metalloid to those atoms.", "Electrons between the atoms, as in an electride, count as an atom's unless the density has a maximum there."], "structure": {"cell": {"a": 3.368, "b": 11.197, "c": 17.746}, "sites": [["Zr", "4a", 0, 0, 0], ["Zr", "4c", 0, 0.1544, 0.25], ["Zr", "8f", 0, 0.2761, 0.5775], ["Zr", "8f", 0, 0.4597, 0.1507], ["Pd", "4c", 0, 0.8361, 0.25], ["C", "8f", 0, 0.0893, 0.1221], ["C", "8f", 0, 0.3609, 0.0395]], "relaxed_in": "r²SCAN", "starting_structure": "a calculated one from the Alexandria database"}, "values": {"mean_charges_e": {"Zr": 1.74, "Pd": -2.02, "C": -2.11}, "charges_of_unlike_sites_e": {"Zr1": 1.92, "Zr2": 1.33, "Zr3": 1.9, "Zr4": 1.71}, "mean_basin_volumes_Å3": {"Zr": 13.4, "Pd": 26.5, "C": 15.1}}, "ground_state": {"method": "r²SCAN", "program": "our DFT code", "energy_above_hull_meV_per_atom": 3, "magnetic_order": "none"}, "run_times": {"this_property": ["Our DFT code, r²SCAN single point with Bader charges (22 atoms, 300 k-points): 59 s on 16 vCPUs (Intel Xeon)."]}}